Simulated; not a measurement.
{"formula": "RuRh3Al4", "space_group": "Pmmm", "property": "orbital make-up of the electronic states", "method": {"name": "r²SCAN, with Löwdin's projections of the states", "program": "our DFT code", "known_error": "In our tests on 61 crystals, our DFT code and VASP agreed within 0.05 eV on a centre and 1 point on a share nine times in ten, but another choice of orbitals often changes a share by 10 to 60% of itself, and typically moves a centre by 0.1 eV, or by 0.3 for an early metal's d and 0.7 for a metal's p."}, "notes": ["Our DFT code projects the states on free atoms' orbitals, made orthogonal by Löwdin's method, and our own script averages over energy, so counts and shares are approximate.", "A shell's centre is the mean energy of the middle 80% of its filled states, over all its element's atoms, and its marks are the means around their 10% and 90% points. Its count includes its share of the bonds, so a formally empty shell has one too.", "Energies are from the Fermi level, and states are counted down to −12 eV, or −17 for Al 3p. A shell may have gaps between its marks, so its centre is a mean and needn't be a level. Weight in a distant band can pull a mark far out, and the centre too.", "Densities of states are of both spins, and are converged to about 5%, except beside narrow peaks and in dips. Those at the Fermi level are averaged over about 0.1 eV, so beside a steep edge they take in its tail.", "The rest of the states lies in shells that aren't named, such as most elements' outer s, or in no orbital, as between the atoms. Most metals' empty p shells aren't projected on, so their neighbours' counts and shares take in part of that weight."], "values": {"filled_shells": {"Ru 4d": {"electrons_per_atom": 7.7, "centre_eV": -2.35, "lower_mark_eV": -5.2, "upper_mark_eV": -0.8}, "Rh 4d": {"electrons_per_atom": 8.5, "centre_eV": -3.16, "lower_mark_eV": -5.5, "upper_mark_eV": -1.5}, "Al 3p": {"electrons_per_atom": 2.0, "centre_eV": -4.3, "lower_mark_eV": -7.7, "upper_mark_eV": -1.4}}, "states_at_the_fermi_level_per_eV_per_atom": 0.17, "mean_states_per_eV_per_atom_in_ranges_from_the_fermi_level": {"−1.5 to 0 eV": 0.49, "−0.3 to 0 eV": 0.19, "0 to 0.3 eV": 0.15, "0 to 1.5 eV": 0.3}, "shares_at_the_fermi_level_percent": {"Rh 4d": 45, "Al 3p": 23, "Ru 4d": 21, "the rest": 11}, "states_at_the_fermi_level_per_eV_per_atom_of_its_element": {"Ru 4d": 0.28, "Rh 4d": 0.2, "Al 3p": 0.078}}, "structure": {"cell": {"a": 2.985, "b": 4.201, "c": 8.408}, "sites": [["Ru", "1a", 0, 0, 0], ["Rh", "1c", 0, 0, 0.5], ["Rh", "2r", 0, 0.5, 0.254], ["Al", "1f", 0.5, 0.5, 0], ["Al", "1h", 0.5, 0.5, 0.5], ["Al", "2s", 0.5, 0, 0.2454]], "relaxed_in": "r²SCAN", "starting_structure": "a calculated one from the Alexandria database"}, "ground_state": {"method": "r²SCAN", "program": "our DFT code", "energy_above_hull_meV_per_atom": 0, "magnetic_order": "none"}, "notes_on_the_results": {"notes": ["Within 1.5 eV of the Fermi level the density of states, per eV and atom and averaged over about 0.1 eV, is highest (0.99) at the lower end of that range. Within 1.5 eV of the Fermi level it is lowest (0.14) at +0.25 eV."]}, "run_times": {"this_property": ["Our DFT code, r²SCAN single point with density of states (8 atoms, 540 k-points, 2,816-point k-mesh for the density of states): 15 s on 16 vCPUs (AMD EPYC)."]}}